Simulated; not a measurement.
{"formula": "AlTaO4", "space_group": "I4_1/a", "property": "refractive index and optical absorption", "method": {"name": "r²SCAN by independent particles, moved to HSE06's gap, without excitons, local fields, phonons or spin–orbit coupling", "program": "dft", "known_error": "In our tests on 54 crystals with direct gaps over 1.2 eV, it missed the refractive index measured below the gap by 3% on average, while Abbe numbers were about a quarter too high, and absorption near the edge was often only half the measured."}, "notes": ["The onsets share the error of HSE06's gap. In our tests on 35 oxides of early transition metals to which it gave over 4 eV, HSE06's gap was always wider than the measured one, mostly an edge of absorption, by 1.0 eV on average.", "Coordinates of k are in the reciprocal axes of the conventional cell.", "The remaining notes are on the crystal's structure and ground state.", "In a wide-gap oxide of Ti, V, Nb, Ta, Mo or W, the gap in r²SCAN is typically 0 to 15% below the measured edge of absorption, by our tests."], "structure": {"origin_choice": 2, "cell": {"a": 4.763, "c": 10.13}, "sites": [["Al", "4a", 0, 0.25, 0.125], ["Ta", "4b", 0, 0.25, 0.625], ["O", "16f", 0.1849, 0.0276, 0.7959]], "relaxed_in": "r²SCAN", "starting_structure": "a calculated one from the Open Quantum Materials Database"}, "values": {"refractive_index_at_long_wavelengths": 2.09, "electronic_permittivity": 4.36, "refractive_index_at_589_nm": 2.13, "refractive_index_at_589_nm_by_polarisation": {"across c": 2.14, "along c": 2.1}, "birefringence_at_long_wavelengths": 0.038, "birefringence_at_589_nm": 0.043, "abbe_number": 39, "onset_of_direct_absorption_at_1_per_μm_eV": 5.33, "onset_above_band_gap_eV": 0.04, "onset_of_direct_absorption_at_10_per_μm_eV": 5.39, "direct_absorption_at_589_nm_per_μm": 0, "efficiency_of_an_ideal_solar_cell_0.5_μm_thick_by_direct_absorption_percent": 0.0}, "ground_state": {"method": "r²SCAN", "program": "dft", "energy_above_hull_meV_per_atom": 58, "magnetic_order": "none"}, "notes_on_the_results": {"notes": ["Every transition is moved up by 1.16 eV, which makes the least direct gap 5.33 eV, as in HSE06. The band gap in HSE06 is 5.29 eV, and without phonons nothing is absorbed between the two.", "The transition across r²SCAN's least direct gap, at a point near k = (0.01, 0, 0.84), is allowed: its Kane energy 2|p|²/m is 1.13 eV, as a mean over polarisations (1.7 across c and 0.00 along c). That is summed over the 2 transitions within about 0.03 eV of the lowest.", "Some polarisation reaches 1 per μm at 5.33 eV, and at 5.45 eV all of them do, a spread of 0.11 eV. By axis, it is first reached at 5.33 eV across c and 5.45 eV along c.", "Up to 12 eV, the mean ε₂, smoothed by 0.1 eV, has peaks of 3.6 at 6.0 eV and 6.1 at 10.0 eV.", "The remaining notes are on the crystal's structure and ground state.", "The crystal's relaxation began in space group C2/c with 12 atoms in the primitive cell, and ended within 0.03 Å of the higher symmetry of space group I4_1/a.", "The crystal lies 58 meV per atom above another structure of this formula, a measured one (COD 9004254) in space group Pbcn."]}, "run_times": {"this_property": ["HSE06 single point with band energies (12 atoms, 45 k-points, bands at 6 k-points): 10 s on 16 vCPUs (AMD EPYC).", "r²SCAN single point with independent-particle optics (12 atoms, 144 k-points, 36-point k-mesh for the optics, 80 bands, k·p interpolation between the k-points): 40 s on 4 vCPUs (AMD EPYC).", "r²SCAN single point with independent-particle optics (12 atoms, 144 k-points, 1 k-point for the optics, 29 empty bands): 7 s on 4 vCPUs (AMD EPYC).", "Together these used 5.8 vCPU-minutes."]}}